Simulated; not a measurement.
{"formula": "Ca4Sb2O", "space_group": "P2_1/m", "property": "Bader charges", "method": {"name": "r²SCAN+rVV10, with Bader's analysis of the density", "program": "our DFT code", "known_error": "In our tests on over 100 crystals, our DFT code's and VASP's mean charges of an element differed by 0.01 e in the median, and by about 0.3 e at most, in perchlorates, where our DFT code's match a calculation with all the electrons."}, "notes": ["Sites are numbered by element in the order of the structure's list, and are given only where an element's atoms differ by 0.05 e or more.", "A Bader charge is not an oxidation state: in a salt it's usually smaller, and in an alloy it also counts how the atoms share the space.", "Our own script averages the atoms' charges, and gives any maximum of the density on a bond between two like atoms of a non-metal or metalloid to those atoms.", "The values leave out spin–orbit coupling.", "The remaining notes are on the crystal's structure and ground state.", "Without spin–orbit coupling, a narrow gap in r²SCAN+rVV10 of a compound of Sb, Te, Hg or Tl can be too wide as well as too narrow."], "values": {"mean_charges_e": {"Ca": 1.42, "Sb": -2.09, "O": -1.48}, "charges_of_unlike_sites_e": {"Ca1": 1.43, "Ca2": 1.45, "Ca3": 1.39, "Sb1": -2.06, "Sb2": -2.13}, "mean_basin_volumes_Å3": {"Ca": 15.7, "Sb": 57.0, "O": 16.4}}, "structure": {"cell": {"a": 6.542, "b": 6.853, "c": 9.214, "beta": 110.75}, "sites": [["Ca", "2e", 0.0694, 0.25, 0.3443], ["Ca", "2e", 0.1309, 0.25, 0.9545], ["Ca", "4f", 0.4935, 0.5098, 0.7318], ["Sb", "2e", 0.6921, 0.25, 0.0314], ["Sb", "2e", 0.8067, 0.25, 0.5827], ["O", "2e", 0.2824, 0.25, 0.2108]], "relaxed_in": "r²SCAN+rVV10", "starting_structure": "a calculated one from the Alexandria database"}, "ground_state": {"method": "r²SCAN+rVV10", "program": "our DFT code", "energy_above_hull_meV_per_atom": 120, "magnetic_order": "none"}, "notes_on_the_results": {"notes": ["The remaining notes are on the crystal's structure and ground state.", "The crystal lies 120 meV per atom above another structure of this formula, a measured one (COD 7221475) in space group I4/mmm."]}, "run_times": {"this_property": ["Our DFT code, r²SCAN+rVV10 single point with Bader charges (14 atoms, 96 k-points): 17 s on 16 vCPUs (Intel Xeon)."]}}